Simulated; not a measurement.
{"formula": "CaAg4Ga2", "space_group": "R-3m", "property": "orbital make-up of the electronic states", "method": {"name": "r²SCAN, with Löwdin's projections of the states", "program": "our DFT code", "known_error": "In our tests on 61 crystals, our DFT code and VASP agreed within 0.05 eV on a centre and 1 point on a share nine times in ten, but another choice of orbitals often changes a share by 10 to 60% of itself, and typically moves a centre by 0.1 eV, or by 0.3 for an early metal's d and 0.7 for a metal's p."}, "notes": ["Our DFT code projects the states on free atoms' orbitals, made orthogonal by Löwdin's method, and our own script averages over energy, so counts and shares are approximate.", "A shell's centre is the mean energy of the middle 80% of its filled states, over all its element's atoms, and its marks are the means around their 10% and 90% points. Its count includes its share of the bonds, so a formally empty shell has one too.", "Energies are from the Fermi level, and states are counted down to −12 eV, or −17 for Ga 4s and Ga 4p. A shell may have gaps between its marks, so its centre is a mean and needn't be a level. Weight in a distant band can pull a mark far out, and the centre too.", "Densities of states are of both spins, and are converged to about 5%, except beside narrow peaks and in dips. Those at the Fermi level are averaged over about 0.1 eV, so beside a steep edge they take in its tail.", "The rest of the states lies in shells that aren't named, such as most elements' outer s, or in no orbital, as between the atoms. Most metals' empty p shells aren't projected on, so their neighbours' counts and shares take in part of that weight.", "The empty d shell of Ca is projected on for the shares, and not for the counts.", "The d shell of Ca is wide enough to take in part of the neighbours' states, so its weight at the Fermi level can be too high."], "structure": {"cell": {"a": 4.539, "c": 23.206}, "sites": [["Ca", "3a", 0, 0, 0], ["Ag", "6c", 0, 0, 0.1385], ["Ag", "6c", 0, 0, 0.4259], ["Ga", "6c", 0, 0, 0.2541]], "relaxed_in": "r²SCAN", "starting_structure": "a calculated one from the Alexandria database"}, "values": {"filled_shells": {"Ag 4d": {"electrons_per_atom": 9.8, "centre_eV": -5.08, "lower_mark_eV": -6.1, "upper_mark_eV": -4.1}, "Ga 4s": {"electrons_per_atom": 1.5, "centre_eV": -6.37, "lower_mark_eV": -8.3, "upper_mark_eV": -1.7}, "Ga 4p": {"electrons_per_atom": 2.8, "centre_eV": -2.51, "lower_mark_eV": -5.9, "upper_mark_eV": -0.4}}, "states_at_the_fermi_level_per_eV_per_atom": 0.34, "mean_states_per_eV_per_atom_in_ranges_from_the_fermi_level": {"−1.5 to 0 eV": 0.36, "−0.3 to 0 eV": 0.33, "0 to 0.3 eV": 0.38, "0 to 1.5 eV": 0.38}, "shares_at_the_fermi_level_percent": {"Ga 4p": 54, "Ca 3d": 14, "Ag 4d": 10, "Ga 4s": 4, "the rest": 17}, "states_at_the_fermi_level_per_eV_per_atom_of_its_element": {"Ca 3d": 0.34, "Ag 4d": 0.059, "Ga 4s": 0.053, "Ga 4p": 0.64}}, "ground_state": {"method": "r²SCAN", "program": "our DFT code", "energy_above_hull_meV_per_atom": 98, "magnetic_order": "none"}, "notes_on_the_results": {"notes": ["Within 1.5 eV of the Fermi level the density of states, per eV and atom and averaged over about 0.1 eV, is highest (0.50) at +0.40 eV. It stays above half of that from −2.68 to +1.48 eV, which reaches beyond those 1.5 eV. Within 1.5 eV of the Fermi level it is lowest (0.23) at the upper end of that range.", "The remaining notes are on the crystal's structure and ground state.", "Another structure of this formula, one from Alexandria in space group P4_2/mnm, lies 47 meV per atom below the crystal."]}, "run_times": {"this_property": ["Our DFT code, r²SCAN single point with density of states, 2 runs (7 atoms, 9×9×9 k-mesh, 17×17×17 k-mesh for the density of states): 15 to 24 s each on 16 vCPUs.", "Of these, the runs added for the analysis of the shells (methods run: r²SCAN) used 6.4 vCPU-minutes.", "Of these, the runs added for the analysis of the Fermi level (methods run: r²SCAN) used 4.0 vCPU-minutes.", "A calculation may also rest on runs that weren't added for it."]}}